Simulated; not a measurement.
{"formula": "BaHg(SeO3)2", "space_group": "R-3", "property": "Bader charges", "method": {"name": "r²SCAN, with Bader's analysis of the density", "program": "our DFT code", "known_error": "In our tests on over 100 crystals, our DFT code's and VASP's mean charges of an element differed by 0.01 e in the median, and by about 0.3 e at most, in perchlorates, where our DFT code's match a calculation with all the electrons."}, "notes": ["A Bader charge is not an oxidation state: in a salt it's usually smaller, and in an alloy it also counts how the atoms share the space.", "Our own script averages the atoms' charges, and gives any maximum of the density on a bond between two like atoms of a non-metal or metalloid to those atoms.", "The values leave out spin–orbit coupling.", "The remaining notes are on the crystal's structure and ground state.", "The gap in r²SCAN is typically 20 to 30% too narrow, by our tests."], "values": {"mean_charges_e": {"Ba": 1.73, "Hg": 1.12, "Se": 1.98, "O": -1.14}, "mean_basin_volumes_Å3": {"Ba": 26.4, "Hg": 18.2, "Se": 14.1, "O": 16.1}}, "structure": {"cell": {"a": 5.636, "c": 18.488}, "sites": [["Ba", "3a", 0, 0, 0], ["Hg", "3b", 0, 0, 0.5], ["Se", "6c", 0, 0, 0.2071], ["O", "18f", 0.0381, 0.425, 0.914]], "relaxed_in": "r²SCAN", "starting_structure": "a calculated one from the Alexandria database"}, "ground_state": {"method": "r²SCAN", "program": "our DFT code", "energy_above_hull_meV_per_atom": 61, "magnetic_order": "none"}, "run_times": {"this_property": ["Our DFT code, r²SCAN single point with Bader charges (10 atoms, 245 k-points): 24 s on 4 vCPUs (Intel Xeon)."]}}